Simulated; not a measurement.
{"formula": "K2NaUBr6", "space_group": "P2_1/c", "property": "electric field gradients and quadrupole couplings", "method": {"name": "r²SCAN+U (U = 1 eV on uranium)", "program": "dft", "known_error": "In our tests on 74 crystals, none a known magnet or with a U, 83 quadrupole couplings lay typically 10% from the measured ones, but small ones can be far off, and in four salts with nearly degenerate d orbitals Fe's Mössbauer splittings were mostly 1.6 to 3 times too large."}, "notes": ["The gradients are for atoms at rest. Vzz is the tensor's principal value of largest size. A coupling is the size of eQVzz/h, for the isotope's tabulated quadrupole moment Q (Stone, IAEA, INDC(NDS)-0833, 2021). A site's number counts its element's sites in the structure's order.", "Spin–orbit coupling is left out, which can move the gradients at and beside U. In our tests it moved some heavy elements' by next to nothing, and Bi's in Bi₂Se₃ by over half.", "The gradients are those of the magnetic state, whose order, uneven filling of the orbitals or slight distortion can give a site a gradient or an asymmetry that the structure's symmetry forbids. Where it makes a site's atoms differ, the largest is given. An NQR line leaves out the hyperfine field of that order, which would split it.", "The remaining notes are on the crystal's structure and ground state.", "The ground state's moments on uranium are the spins alone, without the orbital moments that spin–orbit coupling brings. The real moments on uranium, and their order, may be quite different, or they may vanish.", "In our tests on UO₂, CeO₂ and CeF₃, the gap in r²SCAN+U was about 1 to 3 eV too narrow (against the measured gaps in Chen and Kaltsoyannis, J. Phys. Chem. C 126, 11426, 2022; Lukens et al., Chemical Science, 2023; and Itoh et al., Journal of Luminescence, 2009).", "With spin–orbit coupling a gap in r²SCAN+U is usually too narrow, so it needn't be nearer the real one than the gap without.", "r²SCAN+U can choose the wrong magnetic order, or give one to a crystal that really has none."], "caution": "The crystal's structure or ground state is in some doubt; see the notes after the results.", "structure": {"cell": {"a": 7.638, "b": 8.176, "c": 13.329, "beta": 123.71}, "sites": [["K", "4e", 0.214, 0.084, 0.7457], ["Na", "2a", 0, 0, 0], ["U", "2d", 0.5, 0, 0.5], ["Br", "4e", 0.132, 0.1915, 0.4422], ["Br", "4e", 0.2543, 0.6984, 0.439], ["Br", "4e", 0.3701, 0.0372, 0.2499]], "relaxed_in": "r²SCAN+U (U = 1 eV on uranium)", "starting_structure": "a calculated one from the Alexandria database"}, "values": {"sites": {"K": {"Vzz_1e21_V_per_m2": -0.73, "asymmetry": 0.74, "isotope": "39K", "quadrupole_coupling_size_MHz": 1.06, "highest_NQR_line_MHz": 0.577}, "Na": {"Vzz_1e21_V_per_m2": 0.11, "asymmetry": 0.34, "isotope": "23Na", "quadrupole_coupling_size_MHz": 0.278, "highest_NQR_line_MHz": 0.141}, "U": {"Vzz_1e21_V_per_m2": null}, "Br1": {"Vzz_1e21_V_per_m2": 6.69, "asymmetry": 0.25, "Vzz_axis": "towards a neighbouring U", "isotope": "79Br", "quadrupole_coupling_size_MHz": 49.9, "highest_NQR_line_MHz": 25.2}, "Br2": {"Vzz_1e21_V_per_m2": 7.88, "asymmetry": 0.31, "Vzz_axis": "towards a neighbouring U", "isotope": "79Br", "quadrupole_coupling_size_MHz": 58.8, "highest_NQR_line_MHz": 29.9}, "Br3": {"Vzz_1e21_V_per_m2": 6.96, "asymmetry": 0.55, "Vzz_axis": "towards a neighbouring U", "isotope": "79Br", "quadrupole_coupling_size_MHz": 52.0, "highest_NQR_line_MHz": 27.2}}}, "ground_state": {"method": "r²SCAN+U", "program": "dft", "energy_above_hull_meV_per_atom": 21, "magnetic_order": "ferromagnetic", "kind_of_order_is_decided_in_this_method": false}, "notes_on_the_results": {"notes": ["In 10²¹ V/m², Vzz comes out as −2.52 (asymmetry 0.46) at U. That isn't given as a value, since the f shell may be partly filled, and this calculation can't be relied on for which of its orbitals are filled.", "By Löwdin's projections, Br1's p orbital along the axis of Vzz holds 1.79 electrons, and the two across it 1.89 each on average; Br2's p orbital along the axis of Vzz holds 1.79 electrons, and the two across it 1.89 each on average; Br3's p orbital along the axis of Vzz holds 1.79 electrons, and the two across it 1.89 each on average. These counts move charge from anions to cations, so they compare only between sites with like neighbours, and to about 0.03 electron. In our tests an imbalance of under 0.2 electron followed the gradient poorly.", "The remaining notes are on the crystal's structure and ground state.", "The magnetic order is undecided, since the lowest states are too close to rank with confidence. The spins lie 7.6 Å or more apart and hardly couple, so they would be paramagnetic at all but the lowest temperatures.", "The electrons with a U may settle in several states, and this is the lowest that a search found in this cell."]}, "run_times": {"this_property": ["r²SCAN+U single point with electric field gradients (20 atoms, 72 k-points, spin-polarised): 98 s on 16 vCPUs (Intel Xeon).", "r²SCAN+U single point (20 atoms, 72 k-points, spin-polarised): 65 s on 16 vCPUs (Intel Xeon).", "Together these used 43 vCPU-minutes."]}}